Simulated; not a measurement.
{"formula": "SrFe2As2", "space_group": "I4/mmm", "property": "relaxed structure and ground state", "method": {"name": "BLYP", "program": "dft", "in_general": "The crystal is relaxed with density functional theory in a plane-wave PAW code, using BLYP, a GGA functional, with spin. DFT starts from a learned potential's guess (PET-MAD or PET-OMat) where that lies near the starting structure, and from the starting structure too where the guess goes far. A few collinear magnetic orders are tried wherever a moment survives, and the relaxation keeps the starting symmetry unless such an order lowers it. All this is at 0 K, for perfectly ordered crystals, without zero-point energy, spin–orbit coupling, a Hubbard U or long-range dispersion forces."}, "values": {"volume_Å3_per_atom": 20.35, "density_g_per_cm3": 5.7, "formation_energy_eV_per_atom": -0.533, "band_gap_eV": 0.0, "magnetic_order": "antiferromagnetic", "net_spin_moment_μB_per_formula_unit": 0.0, "largest_atomic_spin_moment_μB": 2.1}, "structure": {"cell": {"a": 4.027, "c": 12.547}, "sites": [["Sr", "2a", 0, 0, 0], ["Fe", "4d", 0, 0.5, 0.25], ["As", "4e", 0, 0, 0.357]], "relaxed_in": "BLYP", "starting_structure": "a measured one from the Crystallography Open Database", "before_relaxation": {"space_group": "I4/mmm", "cell": {"a": 3.924, "c": 12.364}, "sites": [["Sr", "2a", 0, 0, 0], ["Fe", "4d", 0, 0.5, 0.25], ["As", "4e", 0, 0, 0.36]]}}, "measured": ["Measured at 297 K: a = 3.924 Å and c = 12.364 Å (Journal of Physics: Condensed Matter 20, 452201_1, 2008; COD 9016374). The relaxed volume is 6.9% larger. In the measured cell, the relaxed fractional coordinates put every atom within 0.04 Å of its measured place."], "notes_on_the_results": {"notes": ["Relaxed SrFe₂As₂: space group I4/mmm, 5 atoms in the primitive cell, 20.35 Å³ per atom, 5.70 g/cm³", "Neighbours: Sr has 8 As at 3.37 Å [SrAs₈ cube]. Fe has 4 As at 2.42 Å and 4 Fe at 2.85 Å [FeAs₄ tetrahedron]. As has 4 Fe at 2.42 Å and 4 Sr at 3.37 Å. The shortest Sr–Fe distance is 3.73 Å.", "Formation energy: −0.533 eV per atom, from fcc Sr (space group Fm-3m), ferromagnetic bcc Fe (space group Im-3m) and grey As (space group R-3m).", "Magnetism: antiferromagnetic, with no net moment. Spins are opposed in half of the Fe–Fe pairs at 2.85 Å and in all at 4.03 Å. The moments within atomic spheres, whose radii are about 0.4 of each atom's shortest bond and so grow with it, are Fe ±2.10 μB.", "This is the lowest state found from 23 collinear starts. On one structure close to the final one, rougher runs with fewer k-points give the states these energies in meV per Fe, by the share of Fe–Fe pairs that are opposed: this order (half at 2.85 Å and all at 6.27 Å), −229; half at 2.85 Å and none at 6.27 Å, −220; all at 2.85 Å and all at 6.27 Å, −147; all at 2.85 Å and none at 6.27 Å, −133; parallel, 0. With each relaxed and with the full k-points, this state lies 108 meV per Fe below the state without moments. The list leaves out further states, from +2.6 up.", "This order strains the crystal by up to 1.1%, which is averaged out in the structure above.", "Band gap (BLYP): none, as the valence and conduction bands overlap, by at least 0.17 eV. The density of states at the Fermi level, averaged over about 0.1 eV, is 0.21 per eV per atom."]}, "run_times": {"this_calculation": ["BLYP single point, 26 runs: from 3 s (5 atoms, 288 k-points, light settings) to 15 s (20 atoms, 72 k-points, spin-polarised, light settings) on 4 vCPUs (AMD EPYC), summing to 2.6 min.", "BLYP single point, 3 runs (spin-polarised): from 9 s (10 atoms, 512 k-points) to 18 s (20 atoms, 256 k-points) on 16 vCPUs (AMD EPYC), summing to 37 s.", "BLYP relaxation, 4 runs (5 atoms, 400 k-points): from 9 s (6 steps) to 11 s (spin-polarised, 6 steps) on 4 vCPUs (AMD EPYC), summing to 42 s.", "BLYP relaxation, 2 runs (spin-polarised, 6 steps): 11 s (10 atoms, 200 k-points) and 24 s (20 atoms, 100 k-points) on 16 vCPUs (Intel Xeon).", "BLYP single point with band energies, 3 runs (10 atoms, 512 k-points, spin-polarised): from 8 s (bands at 14 k-points) to 46 s (bands at 592 k-points) on 16 vCPUs (AMD EPYC), summing to 70 s.", "Together these used 51 vCPU-minutes."]}}